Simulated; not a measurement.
{"formula": "KCN", "space_group": "Pmmn", "property": "the elastic constants, and the bulk, shear and Young's moduli, in HSE06", "method": {"name": "small strains in HSE06, starting from the crystal as relaxed in HSE06", "program": "dft", "run_in": "HSE06", "as_run": ["The DFT code strained the relaxed crystal in HSE06. Its stresses are corrected for a coarse k-mesh by runs of r²SCAN."], "by_quantity": ["bulk modulus: HSE06, Hill's mean", "elastic constant C₁₁, elastic constant C₁₂, elastic constant C₁₃, elastic constant C₃₃, elastic constant C₄₄, elastic constant C₆₆: HSE06; in the model cell's axes, which needn't be the real crystal's"], "in_general": "The crystal is relaxed in HSE06, with D3 dispersion if its ground state is in HSE06+D3 or has layers, chains or molecules, and strained slightly along each independent direction, in its magnetic order. Each cell's atoms are relaxed on a coarse k-mesh, and r²SCAN's change of stress on a fine one corrects for that, except in magnetic, correlated or nearly gapless insulators. The moduli are Hill's means at 0 K. The DFT code relaxes the crystal and each strained cell's atoms, and gives the stresses. Our own scripts combine them and fit the constants.", "caveats": ["At room temperature it is cubic, with its CN ions oriented at random. This is the ordered orthorhombic form that it takes when cold."]}, "notes": ["The DFT code strained the relaxed crystal in HSE06. Its stresses are corrected for a coarse k-mesh by runs of r²SCAN."], "caution": "Some of these results are doubtful; see the notes after them.", "values": {"bulk_modulus_in_HSE06_in_GPa": 16, "shear_modulus_in_HSE06_in_GPa": 6, "Young's_modulus_in_HSE06_in_GPa": 16}, "structure": {"origin_choice": 2, "cell": {"a": 4.23, "b": 6.18, "c": 5.309}, "sites": [["K", "2a", 0.25, 0.25, 0.2252], ["C", "2b", 0.25, 0.75, 0.3576], ["N", "2b", 0.25, 0.75, 0.1381]], "relaxed_in": "HSE06", "starting_structure": "a calculated one from the Materials Cloud three-dimensional crystals database, as copied in the data set Massive Atomic Diversity"}, "notes_on_the_results": {"notes": ["Elastic constants in GPa (atoms relaxed under strains of about 1%, x along a and y in the plane of a and b): C₁₁ = 26.4, C₁₂ = 4.4, C₁₃ = 17.3, C₂₂ = 29.2, C₂₃ = 6.2, C₃₃ = 37.7, C₄₄ = 2.2, C₅₅ = 5.7, C₆₆ = 4.9.", "A polycrystal, by Hill's mean: bulk modulus 16.0 GPa, shear modulus 5.8 GPa, Young's modulus 15.6 GPa, Poisson's ratio 0.34. The crystal is so anisotropic that the mean is only a rough guide, since Reuss's and Voigt's bounds put the shear modulus between 4.7 and 6.9 GPa.", "Held at the hybrid's lattice and not its own, and with its atoms relaxed, r²SCAN gives a bulk modulus of 15.5 GPa and a shear modulus of 5.6 GPa."]}, "run_times": {"this_calculation": ["r²SCAN relaxation in a fixed cell for the elastic constants, 7 runs (6 atoms, 120 k-points): from 22 s (4 steps) to 40 s (6 steps) on 4 vCPUs, summing to 3.7 min.", "HSE06 relaxation in a fixed cell for the elastic constants, 6 runs (6 atoms, 36 k-points): from 20 s to 35 s (both of those: 4 steps) on 16 vCPUs, summing to 2.7 min.", "r²SCAN single point for the elastic constants, 12 runs (6 atoms): from 2 s (36 k-points) to 4 s (120 k-points) on 4 vCPUs, summing to 37 s.", "Together these used 61 vCPU-minutes."]}}